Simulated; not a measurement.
{"material": "amorphous As₂₃S₇₇", "nominal_atomic_percent": {"As": 23.0, "S": 77.0}, "how_its_cells_were_made": "A learned potential (a NEP) cooled 6 melts of about 100 atoms (starting temperature 1200 K) at 0.7 K/ps, under 0.3 GPa, and another, PET-MAD, annealed them. VASP, in r²SCAN+rVV10 without spin, then relaxed each glass's atoms and volume at 0 K. The melts were cooled under a load, which was chosen to bring six trial glasses near their measured densities. So fast a quench leaves more disorder than a real glass has, and the composition may really crystallise or unmix.", "cell": "Number 5 of 6. One cell's values scatter about the glass's.", "atoms_in_the_cell": {"As": 22, "S": 75}, "structure": {"method": "A learned potential's quench, last relaxed in r²SCAN+rVV10 by our DFT code.", "cubic_cell_side_angstrom": 13.669, "positions_angstrom": {"As": [[7.9, 11.92, 13.65], [11.51, 9.36, 8.27], [9.6, 3.22, 0.29], [2.46, 12.48, 1.26], [8.91, 10.42, 4.18], [3.65, 10.13, 12.55], [6.59, 10.63, 6.37], [10.87, 10.07, 13.42], [6.18, 0.57, 2.2], [2.48, 11.32, 8.26], [2.11, 4.53, 6.53], [3.52, 6.17, 9.08], [6.4, 3.39, 11.58], [4.14, 2.26, 8.95], [4.47, 0.87, 12.3], [8.33, 0.91, 5.14], [6.82, 13.37, 9.07], [4.11, 9.1, 3.02], [11.93, 7.23, 3.66], [12.66, 1.58, 0.61], [9.12, 7.05, 7.46], [4.15, 2.62, 3.63]], "S": [[11.24, 0.5, 10.66], [0.15, 1.28, 6.63], [4.15, 13.56, 10.39], [6.39, 1.91, 8.63], [12.5, 0.51, 7.89], [8.96, 10.11, 0.94], [5.82, 11.29, 0.67], [5.94, 12.68, 7.08], [3.22, 11.62, 4.61], [0.63, 12.23, 2.55], [6.26, 8.24, 3.77], [1.92, 0.34, 7.46], [6.76, 1.38, 12.59], [13.65, 3.58, 4.16], [10.4, 13.51, 5.1], [10.1, 7.87, 9.28], [10.47, 1.14, 0.42], [1.08, 4.33, 2.51], [6.9, 7.56, 7.91], [10.91, 3.85, 12.22], [12.34, 7.91, 6.73], [13.38, 8.21, 2.21], [13.28, 11.04, 10.38], [6.78, 11.28, 4.05], [1.6, 13.66, 13.16], [1.67, 5.11, 9.95], [5.43, 5.42, 5.36], [2.41, 6.64, 7.15], [0.94, 10.42, 7.18], [12.76, 7.6, 12.67], [8.19, 1.34, 2.92], [8.87, 10.61, 6.45], [12.11, 9.07, 5.01], [9.0, 0.09, 8.31], [2.78, 8.09, 11.8], [12.67, 1.61, 9.73], [2.93, 9.55, 4.89], [13.38, 6.73, 0.76], [9.07, 3.14, 5.35], [10.22, 12.23, 3.55], [3.54, 6.52, 12.78], [13.01, 9.02, 9.94], [1.57, 11.43, 10.5], [9.48, 5.31, 2.99], [0.13, 5.09, 5.5], [7.09, 9.44, 8.8], [4.98, 0.58, 4.14], [1.35, 3.65, 8.58], [12.8, 3.47, 12.91], [3.54, 1.34, 6.84], [5.58, 6.41, 11.97], [5.32, 9.58, 9.83], [8.77, 4.91, 8.3], [4.8, 4.5, 8.31], [9.44, 1.22, 10.0], [6.19, 6.22, 3.53], [4.16, 3.13, 11.72], [10.03, 11.26, 11.57], [1.46, 12.61, 4.42], [10.73, 7.9, 12.78], [10.86, 3.39, 6.16], [2.14, 10.32, 0.56], [8.01, 10.98, 11.61], [5.22, 2.55, 1.63], [13.24, 13.39, 13.05], [3.14, 7.04, 2.98], [4.6, 6.0, 2.06], [3.77, 9.34, 8.52], [9.97, 7.26, 2.51], [1.79, 2.8, 1.52], [6.58, 5.14, 13.19], [10.78, 4.04, 2.07], [5.85, 3.48, 5.0], [10.58, 4.07, 8.22], [5.51, 9.35, 13.63]]}}, "density": {"method": "The volume that VASP's r²SCAN+rVV10 gave after the learned potential's quench.", "known_error": "It was about 4% under the measured density in 32 chalcogenide glasses and films.", "g_per_cm3": 2.63}, "thermal_conductivity": {"method": "Calculated by the harmonic theory of Allen and Feldman, in r²SCAN+rVV10 without spin, by our plane-wave PAW DFT code. That relaxed the cell's atoms again at its volume, to 0.003 eV/Å, and found its force constants by perturbation theory, at 300 eV and Γ. They were interpolated to 4×4×4 wavevectors. The long-ranged forces of the Born charges are left out in this cell, where the filled and empty levels at that k-point, which may be a defect's, lie within 0.5 eV, and the levels there are smeared by 0.05 eV. A mode's diffusivity sums its couplings to the others by the heat flux, and we gave that sum's delta function a Gaussian's standard deviation of 0.59 meV, which is four spacings of the lower half of the modes. The modes have Bose–Einstein statistics, and the structure is frozen at every temperature. Anharmonicity, the long free paths of sound waves, any electrons' heat and a film's interfaces are left out.", "known_error": "It usually reads low, and it failed its check on changes. For about 35 chalcogenide glasses and films at room temperature, it gave a median of about 0.75 of the measured value, and 0.6 to 1.15 for eight in ten. Most bulk selenides read about 0.7, as did Ge₂Sb₂Te₅, the best-measured film, while one laboratory's films and two Te-rich glasses mostly read high. It followed the changes among bulk Ge–Ga–Se glasses, but among like tellurides it did worse than assuming none. Other temperatures are unchecked, and many such glasses soften or crystallise below 600 K.", "cautions": ["Some of these results are doubtful; see the notes after them."], "at_300_k_w_per_m_k": 0.176, "along_x_y_and_z_at_300_k_w_per_m_k": [0.161, 0.181, 0.185], "by_temperature_w_per_m_k": {"100 K": 0.155, "150 K": 0.166, "200 K": 0.171, "250 K": 0.174, "300 K": 0.176, "400 K": 0.177, "500 K": 0.178, "600 K": 0.179}, "notes_on_the_results": {"cautions": ["In this cell, some interpolated modes away from Γ are imaginary, and are left out."]}}, "run_times": ["r²SCAN+rVV10 relaxation, perturbation theory and Allen–Feldman sums in our DFT code (97 atoms): 510 s on 16 vCPUs (AMD EPYC)."]}